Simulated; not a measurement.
{"material": "amorphous HfSiO₄", "defect": "interstitial F", "method": "These results are calculated by density functional theory, in the hybrid HSE06 unless a key names another functional. The film is modelled by 6 periodic cells, with no surface, which were chosen from 8 for a low energy, a wide gap and few dangling bonds. First the learned potential PET-MAD-S 1.6 quenched them from the melt at about 70 K/ps, with springs to keep hot anions from pairing. r²SCAN then aged each by keeping whichever of over 100 local disturbances lowered it, and r²SCAN+rVV10 relaxed it to zero stress. Plain r²SCAN then relaxed its atoms once more. Each site is a random hollow of a cell. The film only relaxes about the defect, and isn't melted or annealed with it, so an impurity that was there during growth may be bonded otherwise. The search can move the defect by a bond or more, and to another place at each charge. Our plane-wave PAW DFT code relaxed each charge at fixed volume and spin, first in r²SCAN (500 eV) from distorted starts and from the neighbouring charges' structures, and then in HSE06 (450 eV) from the best of those, at Γ. Spin–orbit coupling and zero-point motion are left out. Charged cells have Kumagai and Oba's correction, and vertical levels that of Gake et al., both in our own code, with the film's dielectric constants from perturbation theory in r²SCAN, at Γ in one to three of its cells.", "known_error": "In our tests, mostly on vacancies, H and main-group guests in oxides and nitrides, a site's thermodynamic level in HSE06 moved by 0.05 eV in VASP at the same structures (root mean square), by 0.2 in a cell four times as large, and by 0.2 with 60% more starts, which moved a mean of six sites by 0.1. Most hardly moved, and a few by 1 eV or more. Those starts moved HSE06's vertical levels by 0.4 eV, and formation energies in both HSE06 and r²SCAN by 0.2, apart from two sites in Si₃N₄. Where we compared them, HSE06's gaps of such cells lay from about 1.5 eV under measured ones (SiO₂ and AlN) to about 1 over (Nb₂O₅), so whether a level near an edge is in a real film's gap isn't settled.", "check_against_measurements": "In HSE06, eleven vertical levels in amorphous oxides were 0.9 eV from measured absorption, photoemission and detrapping energies (root mean square), which misses our bar of 0.6, though an absorption also has the attraction that these leave out. The error in a change was 1.2 eV, against 2.1 for predicting none. HSE06's thermodynamic levels in two silicate glasses failed against redox potentials in melts: under 80% of pairs were in order, and changes were worse than predicting none. A melt compensates each charge and these cells don't, and the errors follow the defect's charge, by about 1 eV for each unit.", "definitions": "A level is the Fermi level at which two relaxed charges are equal in energy, whatever barrier lies between them. A vertical level keeps the atoms of its first charge, and has no attraction between electron and hole. Each method's edges are its own highest filled and lowest empty levels of the same cell with nothing added. They can be tail states, and they and the film's own traps can lie on the miscoordinated atoms that a fast quench leaves. U is the level at which a charge gains an electron less that at which it loses one. It is given only at sites where every carrier is on or beside the defect, so its mean needn't be the difference of the mean levels. A carrier counts as spread if under about half of it lies in a sphere of 15 atoms' volume. So small a cell can't hold a shallow, hydrogen-like state. A state with no unpaired electron is spin-restricted. Each method has its own state of each charge, which is the lowest that it found, except that one with a spread carrier has to be 0.7 eV lower to count, and one with a carrier trapped elsewhere 0.5 eV. Charges that weren't tried can be lower, as the film itself can trap further carriers. A bond is any contact within 0.45 Å of the covalent radii's sum that no third atom bridges at over 80°. Formation energies have the Fermi level at the method's own valence edge, and exchange atoms with F₂ molecules. They leave out what the glass itself gained, where undoing the defect shows a gain. An atom's spin or share is that in its Voronoi cell.", "charges_tried": ["0", "−1"], "site": "4 of 6", "place_angstrom": [1.84, 11.3, 0.72], "the_host_cells_atoms_by_number_of_bonds_in_r2scan": {"Hf": {"5": 4, "6": 9, "7": 5}, "O": {"2": 37, "3": 33, "4": 2}, "Si": {"4": 18}}, "structure_before_relaxing_made_from_the_r2scan_host": {"lattice_angstrom": [[11.671, 0.136, -0.065], [0.136, 11.793, 0.113], [-0.066, 0.114, 11.023]], "positions_angstrom": {"Hf1": [11.41, 11.2, 8.56], "Hf2": [4.65, 9.94, 5.41], "Hf3": [6.62, 8.73, 2.95], "Hf4": [5.67, 0.86, 3.98], "Hf5": [9.27, 8.8, 1.05], "Hf6": [10.23, 3.2, 1.16], "Hf7": [3.83, 8.27, 1.97], "Hf8": [5.29, 6.45, 5.55], "Hf9": [5.61, 5.52, 9.22], "Hf10": [6.31, 8.98, 8.08], "Hf11": [10.28, 2.3, 8.36], "Hf12": [6.39, 11.01, 0.47], "Hf13": [8.24, 10.66, 5.15], "Hf14": [5.71, 2.35, 0.66], "Hf15": [7.97, 11.83, 8.65], "Hf16": [9.15, 7.39, 5.7], "Hf17": [7.79, 4.68, 6.71], "Hf18": [9.25, 2.15, 4.93], "O19": [7.54, 10.64, 6.95], "O20": [0.67, 1.09, 8.43], "O21": [11.48, 3.58, 7.49], "O22": [1.17, 6.86, 9.68], "O23": [1.81, 2.32, 6.34], "O24": [0.93, 4.69, 5.54], "O25": [10.71, 7.82, 8.32], "O26": [3.38, 10.98, 4.02], "O27": [9.76, 3.53, 10.1], "O28": [8.96, 8.13, 10.3], "O29": [9.8, 1.26, 1.34], "O30": [9.29, 5.88, 3.7], "O31": [0.27, 10.84, 6.74], "O32": [4.72, 10.29, 7.57], "O33": [9.98, 5.2, 1.3], "O34": [6.14, 0.87, 2.03], "O35": [3.28, 0.73, 7.89], "O36": [2.2, 9.01, 2.75], "O37": [5.1, 0.8, 10.74], "O38": [0.75, 9.47, 9.25], "O39": [7.55, 3.04, 0.27], "O40": [1.28, 7.79, 7.23], "O41": [2.63, 3.85, 2.88], "O42": [7.49, 4.55, 8.91], "O43": [5.82, 8.44, 6.19], "O44": [0.48, 3.04, 1.47], "O45": [7.77, 3.82, 4.8], "O46": [8.24, 8.19, 7.69], "O47": [6.71, 10.28, 9.63], "O48": [8.19, 11.91, 10.83], "O49": [2.85, 3.02, 0.34], "O50": [10.01, 11.86, 4.85], "O51": [3.21, 7.4, 0.32], "O52": [4.95, 3.49, 9.88], "O53": [6.02, 0.78, 8.04], "O54": [11.15, 2.63, 5.03], "O55": [9.58, 10.19, 8.83], "O56": [1.72, 5.28, 0.78], "O57": [2.62, 9.2, 5.48], "O58": [9.0, 2.96, 6.75], "O59": [11.02, 7.04, 5.2], "O60": [4.76, 8.36, 3.94], "O61": [8.16, 2.05, 8.95], "O62": [5.77, 5.23, 7.15], "O63": [3.35, 5.34, 9.81], "O64": [4.64, 2.51, 4.15], "O65": [10.49, 0.72, 9.95], "O66": [5.55, 7.44, 8.97], "O67": [5.17, 9.63, 1.46], "O68": [9.67, 0.57, 7.51], "O69": [6.45, 5.68, 0.0], "O70": [5.45, 6.95, 2.13], "O71": [7.2, 4.95, 2.42], "O72": [1.85, 6.92, 4.72], "O73": [10.32, 10.45, 0.78], "O74": [4.59, 5.15, 4.21], "O75": [0.56, 10.4, 4.23], "O76": [7.75, 9.99, 1.79], "O77": [9.26, 3.27, 3.03], "O78": [0.17, 5.55, 3.18], "O79": [9.28, 5.81, 6.89], "O80": [6.27, 10.54, 4.17], "O81": [7.31, 6.32, 5.37], "O82": [7.77, 7.42, 1.72], "O83": [2.49, 3.04, 8.75], "O84": [10.49, 7.73, 2.14], "O85": [10.0, 9.55, 5.61], "O86": [8.04, 8.71, 4.37], "O87": [7.51, 0.94, 4.7], "O88": [4.97, 3.69, 1.9], "O89": [4.8, 0.22, 5.76], "O90": [3.67, 6.99, 6.59], "Si91": [9.37, 8.56, 8.81], "Si92": [6.72, 6.18, 1.47], "Si93": [3.33, 3.66, 9.94], "Si94": [0.61, 7.98, 8.66], "Si95": [10.43, 6.18, 2.49], "Si96": [9.82, 11.92, 0.34], "Si97": [11.12, 10.73, 5.34], "Si98": [4.7, 0.16, 7.4], "Si99": [4.22, 3.85, 3.33], "Si100": [2.11, 9.98, 4.02], "Si101": [0.49, 3.26, 6.1], "Si102": [2.05, 1.76, 7.84], "Si103": [0.53, 5.99, 4.7], "Si104": [2.3, 6.34, 10.68], "Si105": [8.12, 3.38, 9.85], "Si106": [1.89, 3.8, 1.45], "Si107": [8.33, 4.56, 3.47], "Si108": [2.34, 7.66, 6.06], "F109": [1.84, 11.3, 0.72]}}, "gap_in_hse06_ev": 5.93, "gap_in_r2scan_ev": 4.77, "levels": [{"charges": "0/−1", "above_valence_edge_in_hse06_ev": 1.17, "below_conduction_edge_in_hse06_ev": 4.76, "above_valence_edge_in_r2scan_ev": 0.47, "notes_on_hse06": ["Here a carrier lies mainly on the film's atoms beyond the defect's first neighbours at charge 0, in a trap that the film has anyway or that the defect made."]}], "states_in_hse06": [{"charge": "0", "unpaired_electrons": 1, "carriers": "some trapped elsewhere in the film", "lowest_of_the_charges_tried_at_fermi_levels": "below 1.17 eV", "formation_energy_in_hse06_ev": -1.11, "formation_energy_in_r2scan_ev": -1.36, "bonds_of_the_added_F": "Hf at 1.92 Å", "atoms_with_most_spin": [{"atom": "O37", "spin": 0.78, "from_the_added_atom_angstrom": 3.3, "bonds": "Hf at 2.09, Hf at 2.10 Å"}, {"atom": "O34", "spin": 0.19, "from_the_added_atom_angstrom": 4.4, "bonds": "Hf at 2.09, Hf at 2.12, Hf at 2.25 Å"}], "other_minima": [{"uncorrected_energy_over_this_in_hse06_ev": 0.56, "unpaired_electrons": 1, "carriers": "on or beside the defect"}], "unpaired_electrons_tried_in_either_method": [1], "starts": {"HSE06": 3, "r²SCAN": 16}, "largest_force_ev_per_angstrom": 0.043, "relaxed_positions_of_atoms_that_moved_over_0.15_angstrom": {"Hf2": [4.76, 9.84, 5.5], "Hf4": [5.51, 0.75, 3.96], "Hf7": [3.71, 8.6, 1.47], "Hf12": [6.59, 10.99, 0.58], "Hf14": [5.74, 2.54, 0.67], "O22": [1.14, 6.78, 9.55], "O26": [3.56, 11.05, 4.05], "O34": [5.99, 0.87, 1.9], "O36": [2.33, 9.13, 2.75], "O43": [5.92, 8.41, 6.36], "O51": [3.11, 7.18, 0.3], "O53": [5.94, 0.73, 8.26], "O56": [1.56, 5.1, 0.6], "O60": [4.96, 8.23, 4.15], "O64": [4.54, 2.43, 4.07], "O67": [5.39, 9.76, 1.62], "O70": [5.36, 7.17, 1.94], "O71": [7.09, 5.11, 2.47], "O75": [0.69, 10.53, 4.25], "O76": [7.89, 10.03, 1.86], "O77": [9.14, 3.3, 2.95], "O87": [7.44, 0.92, 4.54], "O89": [4.92, 0.19, 5.85], "Si100": [2.24, 10.09, 4.02], "Si104": [2.2, 6.21, 10.58], "F109": [3.32, 9.86, 0.08]}}, {"charge": "−1", "unpaired_electrons": 0, "lowest_of_the_charges_tried_at_fermi_levels": "above 1.17 eV", "formation_energy_in_hse06_ev": 0.07, "formation_energy_in_r2scan_ev": -0.89, "correction_included_in_hse06_ev": 0.12, "bonds_of_the_added_F": "Hf at 1.92 Å", "unpaired_electrons_tried_in_either_method": [0], "starts": {"HSE06": 2, "r²SCAN": 11}, "largest_force_ev_per_angstrom": 0.031, "relaxed_positions_of_atoms_that_moved_over_0.15_angstrom": {"Hf7": [3.69, 8.6, 1.59], "Hf12": [6.51, 11.09, 0.53], "O36": [2.2, 8.81, 2.85], "O37": [5.24, 0.87, 10.74], "O60": [4.9, 8.28, 4.08], "O67": [5.36, 9.78, 1.58], "O70": [5.39, 7.16, 1.95], "O71": [7.11, 5.07, 2.45], "O76": [7.88, 10.04, 1.86], "F109": [3.05, 9.98, 0.42]}}]}